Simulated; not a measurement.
{"formula": "Sr2Au2BiSb", "space_group": "P-6m2", "property": "Bader charges", "method": {"name": "r²SCAN+rVV10, with Bader's analysis of the density", "program": "our DFT code", "known_error": "In our tests on over 100 crystals, our DFT code's and VASP's mean charges of an element differed by 0.01 e in the median, and by about 0.3 e at most, in perchlorates, where our DFT code's match a calculation with all the electrons."}, "notes": ["A Bader charge is not an oxidation state: in a salt it's usually smaller, and in an alloy it also counts how the atoms share the space.", "Our own script averages the atoms' charges, and gives any maximum of the density on a bond between two like atoms of a non-metal or metalloid to those atoms.", "Electrons between the atoms, as in an electride, count as an atom's unless the density has a maximum there.", "The values leave out spin–orbit coupling."], "caution": "The crystal's structure or ground state is in some doubt; see the notes after the results.", "structure": {"cell": {"a": 4.769, "c": 8.685}, "sites": [["Sr", "2g", 0, 0, 0.2457], ["Au", "1c", "1/3", "2/3", 0], ["Au", "1f", "2/3", "1/3", 0.5], ["Bi", "1d", "1/3", "2/3", 0.5], ["Sb", "1e", "2/3", "1/3", 0]], "relaxed_in": "r²SCAN+rVV10", "starting_structure": "a calculated one from the Open Quantum Materials Database"}, "values": {"mean_charges_e": {"Sr": 1.46, "Au": -0.89, "Bi": -0.53, "Sb": -0.61}, "mean_basin_volumes_Å3": {"Sr": 20.0, "Au": 30.6, "Bi": 35.5, "Sb": 34.5}}, "ground_state": {"method": "r²SCAN+rVV10", "program": "our DFT code", "energy_above_hull_meV_per_atom": 6, "magnetic_order": "none"}, "notes_on_the_results": {"notes": ["The remaining notes are on the crystal's structure and ground state.", "The ground state's bands, in r²SCAN+rVV10, touch or overlap only slightly, and that functional can close a real gap."]}, "run_times": {"this_property": ["Our DFT code, r²SCAN+rVV10 single point with Bader charges (6 atoms, 320 k-points): 19 s on 4 vCPUs (AMD EPYC)."]}}